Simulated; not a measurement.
{"formula": "NaTlMoCl6", "space_group": "P-31c", "property": "a calculation that gave no result", "of": {"calculation": "magnetocrystalline anisotropy", "settings": {"functional": "r2SCAN", "self-consistent": false}}, "method": {"name": "magnetocrystalline anisotropy, for the crystal as relaxed in r²SCAN+U+rVV10 (U = 2.7 eV on Mo)", "program": "dft"}, "notes": ["The remaining notes are on the crystal's structure and ground state.", "r²SCAN+U+rVV10 can choose the wrong magnetic order, or give one to a crystal that really has none."], "caution": "The crystal's structure or ground state is in some doubt; see the notes after the results.", "structure": {"cell": {"a": 6.83, "c": 12.947}, "sites": [["Na", "2c", "1/3", "2/3", 0.25], ["Tl", "2b", 0, 0, 0], ["Mo", "2d", "2/3", "1/3", 0.25], ["Cl", "12i", 0.0403, 0.3877, 0.6423]], "relaxed_in": "r²SCAN+U+rVV10 (U = 2.7 eV on Mo)", "starting_structure": "a calculated one from the Alexandria database"}, "ground_state": {"method": "r²SCAN+U+rVV10", "program": "dft", "energy_above_hull_meV_per_atom": 73, "magnetic_order": "antiferromagnetic"}, "notes_on_the_results": {"notes": ["The anisotropy is not settled, since the spins' response to spin–orbit coupling could not be solved in second variation. Self-consistent runs, which don't need that response, weren't made.", "The remaining notes are on the crystal's structure and ground state.", "The gap in r²SCAN+U+rVV10 may be too narrow, but a U on Mo or W can also open a gap in a crystal that is really a metal."]}, "run_times": {"this_calculation": ["r²SCAN single point with force-theorem magnetic anisotropy, stopped by an error (18 atoms, 32 k-points, spin-polarised): 84 s on 16 vCPUs (Intel Xeon).", "r²SCAN single point, 2 runs (18 atoms, spin-polarised): 38 s (32 k-points) and 46 s (48 k-points) on 4 vCPUs (Intel Xeon).", "pymatgen, Ewald sums of magnetic dipoles: 1 s on 4 vCPUs (AMD EPYC).", "Together these used 28 vCPU-minutes."]}}